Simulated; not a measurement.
{"formula": "Y5BSe4", "space_group": "I4/m", "property": "electric field gradients and quadrupole couplings", "method": {"name": "r²SCAN", "program": "dft", "known_error": "In our tests on 74 crystals, 83 quadrupole couplings of various elements lay typically 10% from the measured ones, and within 25% four times in five, though small ones can be far off."}, "notes": ["The gradients are for atoms at rest. Vzz is the tensor's principal value of largest size. A coupling is the size of eQVzz/h, for the isotope's tabulated quadrupole moment Q (Stone, IAEA, INDC(NDS)-0833, 2021). A site's number counts its element's sites in the structure's order."], "caution": "Some of these results are doubtful; see the notes after them.", "values": {"sites": {"Y1": {"Vzz_1e21_V_per_m2": -9.15, "asymmetry": 0.0}, "Y2": {"Vzz_1e21_V_per_m2": -5.11, "asymmetry": 0.29}, "B": {"Vzz_1e21_V_per_m2": 0.59, "asymmetry": 0.0, "Vzz_axis": "along c (towards a neighbouring Y)", "isotope": "11B", "quadrupole_coupling_size_MHz": 0.584, "highest_NQR_line_MHz": 0.292}, "Se": {"Vzz_1e21_V_per_m2": 3.36, "asymmetry": 0.3}}}, "structure": {"cell": {"a": 9.043, "c": 5.69}, "sites": [["Y", "2a", 0, 0, 0], ["Y", "8h", 0.2303, 0.4085, 0], ["B", "2b", 0, 0, 0.5], ["Se", "8h", 0.0933, 0.6956, 0]], "relaxed_in": "r²SCAN", "starting_structure": "a calculated one from the Alexandria database"}, "ground_state": {"method": "r²SCAN", "program": "dft", "energy_above_hull_meV_per_atom": 15, "magnetic_order": "none"}, "notes_on_the_results": {"notes": ["By Löwdin's projections, B's p orbital along the axis of Vzz holds 0.89 electrons, and the two across it 0.97 each on average. These counts move charge from anions to cations, so they compare only between sites with like neighbours, and to about 0.03 electron. In our tests an imbalance of under 0.2 electron followed the gradient poorly.", "At Y1, Y2 and Se, a coarser mesh of k-points may change the gradient by up to a quarter, or by 0.04 × 10²¹ V/m² where it is small."]}, "run_times": {"this_property": ["r²SCAN single point with electric field gradients, 2 runs (10 atoms): 11 s (864 k-points) and 24 s (2,048 k-points) on 16 vCPUs (AMD EPYC).", "r²SCAN single point (10 atoms, 384 k-points): 27 s on 4 vCPUs (AMD EPYC).", "Together these used 11 vCPU-minutes."]}}